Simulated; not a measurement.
{"formula": "SnMo(PO4)2", "space_group": "C2/m", "property": "Bader charges", "method": {"name": "r²SCAN+U (U = 2.7 eV on Mo), with Bader's analysis of the density", "program": "our DFT code", "known_error": "In our tests on over 100 crystals, our DFT code's and VASP's mean charges of an element differed by 0.01 e in the median, and by about 0.3 e at most, in perchlorates, where our DFT code's match a calculation with all the electrons."}, "notes": ["Sites are numbered by element in the order of the structure's list, and are given only where an element's atoms differ by 0.05 e or more.", "A Bader charge is not an oxidation state: in a salt it's usually smaller, and in an alloy it also counts how the atoms share the space.", "Our own script averages the atoms' charges, and gives any maximum of the density on a bond between two like atoms of a non-metal or metalloid to those atoms.", "The values leave out spin–orbit coupling.", "The remaining notes are on the crystal's structure and ground state.", "The gap in r²SCAN+U may be too narrow, but a U on Mo or W can also open a gap in a crystal that is really a metal.", "r²SCAN+U can choose the wrong magnetic order, or give one to a crystal that really has none."], "structure": {"cell": {"a": 8.051, "b": 5.332, "c": 7.435, "beta": 92.46}, "sites": [["Sn", "2a", 0, 0, 0], ["Mo", "2c", 0, 0, 0.5], ["P", "4i", 0.3646, 0, 0.7215], ["O", "4i", 0.2396, 0, 0.5574], ["O", "4i", 0.2905, 0, 0.9039], ["O", "8j", 0.0264, 0.2616, 0.2984]], "relaxed_in": "r²SCAN+U (U = 2.7 eV on Mo)", "starting_structure": "a calculated one from the Alexandria database"}, "values": {"mean_charges_e": {"Sn": 1.62, "Mo": 2.5, "P": 3.88, "O": -1.48}, "charges_of_unlike_sites_e": {"O1": -1.43, "O2": -1.54, "O3": -1.48}, "mean_basin_volumes_Å3": {"Sn": 20.5, "Mo": 10.5, "P": 2.9, "O": 15.2}}, "ground_state": {"method": "r²SCAN+U", "program": "our DFT code", "energy_above_hull_meV_per_atom": 92, "magnetic_order": "antiferromagnetic"}, "run_times": {"this_property": ["Our DFT code, r²SCAN+U single point with Bader charges (24 atoms, 128 k-points, spin-polarised): 46 s on 16 vCPUs (AMD EPYC)."]}}